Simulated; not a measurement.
{"step": "SiH2OC(CH3)(CHC(CH3)(O))* → acac* + SiH2*", "abbreviations": {"acac": "acetylacetonate, C5H7O2"}, "face": "CsCl-type RuSi(110)", "about": "Part of a network of reactions for the thermal atomic layer deposition of RuSi on itself. The slab was cut from the crystal at rev-vdW-DF2's lattice (a = 2.931 Å), and is 6.3 Å thick, with its lowest 50% of atoms held and Ru and Si outermost. In rev-vdW-DF2 it had the lowest surface energy of 8 endings of 5 low-index faces that aren't polar, each in its smallest cell, at chemical potentials midway between those of the film's equilibria with its two neighbouring solids. In rev-vdW-DF2's tests of this slab with Cl, CO and an adatom, a finer k-mesh than the energies' moved an energy of adsorption by up to 0.03 eV (1.5%), a wider cell (where the site was the same) by 0.02 eV (1.1%), and more held layers by 0.04 eV (2.2%), where the percentages are of those energies' mean size. The film is taken to be this form of the crystal, though it may grow in another, or be amorphous.", "method": "Plane-wave PAW DFT in our DFT code. rev-vdW-DF2 made the structures and vibrations, from starts that learned potentials proposed, and r²SCAN+rVV10, optB88-vdW and RPBE are single points on those structures. optB88-vdW is close kin to rev-vdW-DF2, so their agreement shows little, and RPBE has no dispersion, so it binds large fragments too weakly. A star marks what is adsorbed. Each fragment is alone in its cell on a clean face, where a film that grows is crowded and rough. Energies are electronic, with no zero-point energy unless they say so. The slab is Ru32Si32, with its lowest 32 atoms held, in a cell of 0.97 nm² by 25 Å, with a dipole correction. Its k-mesh is 2×2 shifted for structures and 3×3 for energies, which are extrapolated from a Gaussian smearing of 0.2 eV. Each energy had a search for lower electronic states. rev-vdW-DF2's also tested for a magnet, and the other methods have spin only where it found one. Wavenumbers are with the slab held still, so by the reduced mass the stretch of a bond to one of its atoms is too low, by up to about half where that atom is much the lighter. Reactants and products are each at their lowest found, and apart, from runs that aren't among those timed here. Atoms count as bonded within 1.22 times the sum of their covalent radii plus 0.1 Å, and hollows of different stacking aren't told apart.", "search": "The learned potential PET-MAD began 18 scans and 40 guesses with the bonds half made, and refined the lowest, which it also tried at 24 other places. Another learned potential climbed from 32 copies of the lowest tops. DFT tried 3 of the lowest paths, and a lower one may exist. Moves between sites and conformers are taken to be faster than the step. One calculator jumped between all these structures, which is the likely cause of any warning on its trajectory's energy.", "known_errors": ["Against 15 barriers of small molecules on Ru, Rh, Ir and NiAl, derived from measurements (three are those of functionals that match molecular beams, one of them RPBE), the mean absolute error was 0.41 eV (46% of the mean size) in rev-vdW-DF2, 0.50 (55%) in r²SCAN+rVV10, 0.35 (39%) in optB88-vdW and 0.16 (18%) in RPBE. On average rev-vdW-DF2 put the 7 from the gas 0.56 eV (77%) too low, the 5 splittings on the surface 0.29 eV (31%) too low and the 3 recombinations 0.28 eV (22%) too high. In rev-vdW-DF2, 29 differences between them of over 0.2 eV (0.87 on average) were 58% off, and 86% had the right sign. So rev-vdW-DF2 missed our pass mark (0.2 eV and 25%, with differences under 50% off and 85% right in sign). RPBE met it. Trends between faces are barely tested. No measured case had a halogen, a precursor or a large ligand, or was on Mo or a silicide.", "A random 162 steps were searched again on PET-MAD alone, about three times as hard and from another seed. In rev-vdW-DF2 its top was over 0.1 eV lower (about 14% of a typical barrier) in 24, and that much higher in 11. Only 10 of the lower ones were converged saddles that lead to the products, and those were at most 0.5 eV lower.", "As a test of the program alone, VASP made r²SCAN+rVV10 single points on the same structures for 1099 steps of smaller fragments without spin. Its barriers differed from our DFT code's by a mean 0.004 eV (0.6% of their mean size), and by at most 0.03."], "outcome": "The top is a saddle that was converged on DFT's forces, with a negative curvature along its mode. DFT relaxations from its two sides gave the structures before and after it. Those could stop at 0.05 eV/Å, so either may be a shelf and no true minimum.", "top_above_the_reactants_eV": {"rev-vdW-DF2": 1.04, "r²SCAN+rVV10": 1.13, "optB88-vdW": 1.04, "RPBE": 1.03, "range": "0.10 eV, 9% of their mean size (0.09 eV without RPBE)"}, "reaction_energy_eV": {"rev-vdW-DF2": 0.67, "r²SCAN+rVV10": 0.74, "optB88-vdW": 0.62, "RPBE": 0.41, "range": "0.33 eV, 54% of their mean size (0.12 eV without RPBE)", "signs": "agree"}, "rates": {"about": "By transition-state theory, at kT/h over the highest in free energy of the top and the two sides, with no tunnelling, diffusion or count of equivalent paths. Where two fragments meet, a constant is per site, and is to be multiplied by both coverages. The adsorbate's atoms vibrate harmonically on a rigid slab, with imaginary modes and those under 50 cm⁻¹ raised to that, which understates the entropy of what is loosely bound.", "°C": [200, 300, 400], "forward": {"rev-vdW-DF2_zero_point_change_to_the_top_eV": -0.07, "rev-vdW-DF2_prefactor_over_the_top_at_300_°C_per_s": "3.6e+13", "log10_rate_constant_per_s": {"rev-vdW-DF2": [3.2, 5.1, 6.4], "r²SCAN+rVV10": [2.2, 4.3, 5.7], "optB88-vdW": [3.2, 5.1, 6.4], "RPBE": [3.2, 5.1, 6.4], "range": [1.0, 0.8, 0.7], "range_without_RPBE": [1.0, 0.8, 0.7]}}, "backward": {"rev-vdW-DF2_zero_point_change_to_the_top_eV": -0.06, "rev-vdW-DF2_prefactor_over_the_top_at_300_°C_per_s": "1.8e+12", "log10_rate_constant_per_s": {"rev-vdW-DF2": [9.0, 9.5, 10.0], "r²SCAN+rVV10": [8.7, 9.3, 9.8], "optB88-vdW": [8.4, 9.1, 9.6], "RPBE": [6.2, 7.2, 8.0], "range": [2.8, 2.3, 2.0], "range_without_RPBE": [0.6, 0.4, 0.4]}}}, "in_rev-vdW-DF2": {"apart": {"SiH2OC(CH3)(CHC(CH3)(O))*": "C to 1 Ru and 1 Si; O to 1 Si; C to 1 Ru; Si to 2 Ru and 1 Si; H to 1 Ru", "acac*": "O to 1 Ru; C to 1 Ru (×2); O to 1 Si", "SiH2*": "Si to 2 Ru and 2 Si"}, "along_the_path": {"before": {"eV_against_the_top_on_the_structures_mesh": -0.81, "parting_O14–Si15_Å": 1.68, "bonded": "C to 1 Ru; O to 1 Si; Si to 2 Ru; H to 1 Ru"}, "top": {"eV_against_the_top_on_the_structures_mesh": 0.0, "parting_O14–Si15_Å": 2.43, "bonded": "C to 1 Ru (×2); O to 1 Si (×2); Si to 2 Ru and 2 Si; H to 1 Ru"}, "after": {"eV_against_the_top_on_the_structures_mesh": -0.12, "parting_O14–Si15_Å": 3.06, "bonded": "C to 1 Ru (×2); O to 1 Si (×2); Si to 2 Ru and 1 Si; H to 1 Ru"}}, "at_the_top": {"bonds_to_the_slab_Å": {"C5–Ru(s)": [2.24], "O6–Si(s)": [1.73], "C7–Ru(s)": [2.33], "O14–Si(s)": [1.96], "Si15–Ru(s)": [2.29, 2.37], "Si15–Si(s)": [2.66, 2.87], "H16–Ru(s)": [1.69]}, "own_bonds_Å": {"C1–C5": 1.51, "C5–O6": 1.39, "C5–C7": 1.45, "C7–C9": 1.42, "C9–C10": 1.49, "C9–O14": 1.3, "Si15–H16": 1.81, "Si15–H17": 1.5}, "bader_charge_e": -0.88, "bader_charges_e": {"C1": 0.02, "C5": 0.43, "O6": -1.3, "C7": -0.1, "C9": 0.71, "C10": 0.01, "O14": -1.28, "Si15": 1.38}, "work_function_eV": {"clean": 5.14, "with_it": 3.95}, "d_band_centre_of_the_bonded_atoms_when_clean_eV": -1.33, "largest_move_of_a_slab_atom_Å": 0.52, "wavenumbers_cm-1": "101i 66 94 111 124 135 172 195 221 240 252 288 352 361 370 395 446 458 496 547 560 609 632 805 824 879 907 957 985 991 1002 1093 1206 1216 1331 1343 1347 1395 1406 1413 1416 1440 1720 2089 2869 2869 2933 2991 3012 3050 3057", "structure_Å": "C1 0.00 0.00 2.77; H2 0.69 0.70 2.27; H3 0.35 -0.10 3.82; H4 -1.01 0.43 2.76; C5 0.05 -1.37 2.13; O6 1.34 -1.90 2.17; C7 -1.08 -2.24 2.39; H8 -1.96 -1.74 2.82; C9 -0.95 -3.61 2.73; C10 -1.85 -4.27 3.71; H11 -1.29 -5.01 4.29; H12 -2.35 -3.56 4.38; H13 -2.62 -4.83 3.14; O14 -0.11 -4.38 2.11; Si15 2.01 -5.52 1.74; H16 0.76 -6.83 1.70; H17 2.24 -5.77 3.20; Ru(s) -0.84 -1.79 0.12; Si(s) 1.80 -1.96 0.51; Si(s) 0.01 -4.19 0.16; Si(s) 3.57 -6.72 -0.05; Ru(s) 0.92 -6.71 0.02; Ru(s) 2.53 -4.27 -0.10"}}, "run_times": ["a search for a fragment's poses with the learned potential PET-MAD (81 atoms): 585 s on 16 vCPUs (AMD EPYC).", "a search for a step's saddles with the learned potential PET-MAD (81 atoms): 916 s on 16 vCPUs (Intel Xeon).", "rev-vdW-DF2 search for a saddle and its ends in our DFT code, with the learned potential PET-MAD choosing the steps, 2 runs (81 atoms): 854 to 1,480 s each on 16 vCPUs (AMD EPYC, Intel Xeon).", "rev-vdW-DF2 relaxation of a slab in our DFT code (64 atoms): 22 s on 16 vCPUs (AMD EPYC).", "rev-vdW-DF2 single point on a slab in our DFT code, with a search for lower electronic states, 3 runs (64 to 81 atoms): 13 to 202 s each on 16 vCPUs (AMD EPYC).", "r²SCAN+rVV10 single point on a slab in our DFT code, with a search for lower electronic states, 2 runs (64 to 81 atoms): 79 to 201 s each on 16 vCPUs (AMD EPYC, Intel Xeon).", "optB88-vdW single point on a slab in our DFT code, with a search for lower electronic states, 2 runs (64 to 81 atoms): 22 to 36 s each on 16 vCPUs (AMD EPYC).", "RPBE single point on a slab in our DFT code, with a search for lower electronic states, 2 runs (64 to 81 atoms): 19 to 28 s each on 16 vCPUs (AMD EPYC).", "searches for saddles and their ends with a learned potential, and not DFT (81 atoms): 40 s on one shared H100.", "rev-vdW-DF2 force constants of an adsorbate by finite differences in our DFT code, 3 runs (81 atoms): 378 to 771 s each on 16 vCPUs (AMD EPYC, Intel Xeon)."]}